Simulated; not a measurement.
{"formula": "Cd2OS", "space_group": "Cmc2_1", "property": "Seebeck coefficient against doping and temperature", "of": {"carriers": "electrons"}, "method": {"name": "Boltzmann equation at a constant relaxation time, on HSE06's bands with spin–orbit coupling, as our own script fitted them to its levels and r²SCAN's", "program": "The DFT code and BoltzTraP2 26.3.1", "known_error": "In our tests on 16 doped crystals with gaps under 1 eV in r²SCAN, it missed 66 measured coefficients by 20 μV/K in the median, and nine in ten by under 70."}, "notes": ["Each mass is that of one parabolic band with as many electrons and the same conductivity or Seebeck coefficient.", "The values without an axis are for grains of all orientations side by side.", "While one sign of carrier conducts, the coefficient depends on how the relaxation time changes with energy, and not on its length. The second set of values has scattering in proportion to the density of states, which in doped crystals missed measurements by more, nearly always falling short, and sometimes had the wrong sign.", "The highest power factor is sought among the dopings of 10¹⁷ to 10²¹ per cm³ that give the coefficient the carriers' own sign, and leave the Fermi level within 0.5 eV of the gap.", "Doping only moves the Fermi level in the static crystal's bands, which is crude at 10²¹ per cm³. Phonon drag and polarons are left out, and whether the crystal can be so doped or so heated isn't calculated.", "The remaining notes are on the crystal's structure and ground state.", "The gap of an oxide of Zn, Cd, In or tetravalent Sn in r²SCAN is often half the real one."], "caution": "Some of these results are doubtful; see the notes after them.", "structure": {"cell": {"a": 3.66, "b": 13.643, "c": 6.087}, "sites": [["Cd", "4a", 0, 0.0644, 0], ["Cd", "4a", 0, 0.3306, 0.0594], ["O", "4a", 0, 0.0795, 0.6419], ["S", "4a", 0, 0.3188, 0.6351]], "relaxed_in": "r²SCAN", "starting_structure": "a calculated one from the Open Quantum Materials Database"}, "values": {"net_doping_per_cm3": [1e+18, 1e+19, 1e+20, 1e+21], "seebeck_coefficient_microvolt_per_K": {"300 K": [-255, -95, -26, null], "600 K": [-346, -164, -51, null], "900 K": [-400, -213, -76, null]}, "seebeck_coefficient_with_scattering_by_density_of_states_microvolt_per_K": {"300 K": [-208, -61, -9, null], "600 K": [-293, -116, -20, null], "900 K": [-344, -158, -33, null]}, "seebeck_coefficient_by_axis_microvolt_per_K": {"a": {"300 K": [-254, -94, -25, null], "600 K": [-344, -162, -49, null], "900 K": [-393, -211, -73, null]}, "b": {"300 K": [-257, -96, -27, null], "600 K": [-348, -166, -53, null], "900 K": [-404, -216, -78, null]}, "c": {"300 K": [-255, -95, -26, null], "600 K": [-346, -164, -51, null], "900 K": [-402, -214, -76, null]}}, "conductivity_over_relaxation_time_1e18_per_ohm_m_s": {"300 K": [0.17, 1.6, 12, null], "600 K": [0.16, 1.6, 12, null], "900 K": [0.15, 1.5, 12, null]}, "conductivity_over_relaxation_time_by_axis_1e18_per_ohm_m_s": {"a": {"300 K": [0.17, 1.6, 11, null], "600 K": [0.16, 1.5, 11, null], "900 K": [0.14, 1.4, 11, null]}, "b": {"300 K": [0.18, 1.7, 13, null], "600 K": [0.17, 1.6, 13, null], "900 K": [0.16, 1.5, 13, null]}, "c": {"300 K": [0.18, 1.7, 13, null], "600 K": [0.17, 1.6, 13, null], "900 K": [0.16, 1.5, 12, null]}}, "undoped_seebeck_coefficient_microvolt_per_K": {"600 K": -502, "900 K": -323}, "undoped_seebeck_coefficient_with_scattering_by_density_of_states_microvolt_per_K": {"600 K": -859, "900 K": -562}, "undoped_seebeck_coefficient_by_axis_microvolt_per_K": {"a": {"600 K": -37, "900 K": 23}, "b": {"600 K": -811, "900 K": -557}, "c": {"600 K": -893, "900 K": -610}}, "undoped_conductivity_over_relaxation_time_1e18_per_ohm_m_s": {"600 K": 0.00025, "900 K": 0.014}, "undoped_conductivity_over_relaxation_time_by_axis_1e18_per_ohm_m_s": {"a": {"600 K": 0.00032, "900 K": 0.018}, "b": {"600 K": 0.00022, "900 K": 0.012}, "c": {"600 K": 0.00021, "900 K": 0.012}}, "undoped_carriers_of_each_sign_per_cm3": {"600 K": 1200000000000000.0, "900 K": 7.3e+16}, "fermi_level_above_the_conduction_band_bottom_eV": {"300 K": [0.0, 0.1, 0.42, null], "600 K": [-0.07, 0.08, 0.41, null], "900 K": [-0.17, 0.04, 0.4, null]}, "conductivity_mass_in_electron_masses": {"300 K": [0.16, 0.17, 0.23, null], "600 K": [0.17, 0.18, 0.23, null], "900 K": [0.18, 0.19, 0.24, null]}, "seebeck_mass_in_electron_masses": {"300 K": [0.15, 0.16, 0.19, null], "600 K": [0.16, 0.16, 0.19, null], "900 K": [0.16, 0.17, 0.19, null]}, "highest_power_factor_over_relaxation_time_1e10_W_per_m_K2_s": {"300 K": 1.6, "600 K": 4.3, "900 K": 7.8}, "doping_at_that_power_factor_per_cm3": {"300 K": 5e+18, "600 K": 2e+19, "900 K": 3e+19}, "seebeck_coefficient_at_that_power_factor_microvolt_per_K": {"300 K": -131, "600 K": -136, "900 K": -134}, "gap_of_these_bands_eV": 1.06}, "ground_state": {"method": "r²SCAN", "program": "dft", "energy_above_hull_meV_per_atom": 94, "magnetic_order": "none"}, "notes_on_the_results": {"notes": ["The bands are r²SCAN's, corrected by a fit to HSE06's own levels at 42 k-points. Near the edges the fit misses a point that is left out of it by about 4 meV, on average.", "The bands have a gap of 1.06 eV, against a gap of 0.47 eV in r²SCAN with spin–orbit coupling.", "Within 0.3 eV of their bottom, the conduction bands have minima at Γ (one valley).", "The sums count the calculated bands' states within 1.2 eV of the band edges, with BoltzTraP2's limit on the Fermi function's argument (fd._FD_XMAX) set to 60. For the second set, our script finds the mean squared velocity at each energy in bins of 0.005 meV, on up to eight randomly shifted k-meshes.", "BoltzTraP2 interpolated the bands from 336 k-points that symmetry leaves distinct, and misses further points near the edges by about 1 meV. As a check, the sums were repeated with those further points in the interpolation, with other random shifts. That changes the given tables of Seebeck coefficients and conductivities by 1% or less, with a coefficient's size taken as at least 86 μV/K and at most 500.", "The undoped values hang on the gap, and the coefficient above all on the assumption that electrons and holes have the same relaxation time. At 600 and 900 K they hold only for a perfect crystal, since a real one's defects can outnumber so few carriers. At 300 K so few carriers cross the gap that they aren't given.", "A null Seebeck coefficient at one doping is where the Fermi level would lie over 0.5 eV beyond the gap, which wasn't calculated.", "The remaining notes are on the crystal's structure and ground state.", "Another structure of this formula, one from Alexandria in space group I-42d, lies 22 meV per atom below the crystal."]}, "run_times": {"this_property": ["r²SCAN+SOC single point with band energies, 7 runs (8 atoms, 144 k-points): from 14 s (bands at 28 k-points) to 37 s (bands at 93 k-points) on 16 vCPUs (Intel Xeon), summing to 2.8 min.", "Gaussian-process model of a hybrid's correction to the bands, 3 runs: 2 s each on 4 vCPUs (AMD EPYC), summing to 6 s.", "HSE06+SOC single point with band energies, 2 runs (8 atoms, 36 k-points, light settings): 1.8 min (bands at 12 k-points) and 1.9 min (bands at 18 k-points) on 16 vCPUs (Intel Xeon).", "BoltzTraP2, band interpolation and Boltzmann transport, 2 runs (8 atoms, 10 bands): 48 s (336 irreducible k-points) and 48 s (368 irreducible k-points) on 4 vCPUs (Intel Xeon).", "BoltzTraP2, band interpolation and search for valleys (8 atoms, 10 bands, 336 irreducible k-points): 13 s on 4 vCPUs (AMD EPYC).", "Together these used 1.9 vCPU-hours."]}}